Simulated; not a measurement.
{"formula": "Cd4Te2SeS", "space_group": "I-42m", "property": "Seebeck coefficient against doping and temperature", "of": {"carriers": "holes"}, "method": {"name": "Boltzmann equation at a constant relaxation time, on r²SCAN's bands with spin–orbit coupling and without rVV10", "program": "The DFT code and BoltzTraP2 26.3.1", "known_error": "In our tests on 18 doped crystals with gaps under 1 eV in r²SCAN, it missed 76 measured coefficients by 24 μV/K in the median, and nine in ten by under 100."}, "notes": ["BoltzTraP2 interpolated the bands from 95 k-points that symmetry leaves distinct, and misses further points near the edges by about 1 meV.", "Each mass is that of one parabolic band with as many holes and the same conductivity or Seebeck coefficient. Those are of the holes alone, and count the undoped crystal's own among them.", "The values without an axis are for grains of all orientations side by side.", "While one sign of carrier conducts, the coefficient depends on how the relaxation time changes with energy, and not on its length. The second set of values has scattering in proportion to the density of states, which in doped crystals missed measurements by more, nearly always falling short, and sometimes had the wrong sign.", "Doping only moves the Fermi level in the static crystal's bands, which is crude at 10²¹ per cm³. Phonon drag and polarons are left out, and whether the crystal can be so doped or so heated isn't calculated.", "The remaining notes are on the crystal's structure and ground state.", "Without spin–orbit coupling, a narrow gap in r²SCAN+rVV10 of a compound of Sb, Te, Hg or Tl can be too wide as well as too narrow.", "With spin–orbit coupling a gap in r²SCAN+rVV10 is usually too narrow, so it needn't be nearer the real one than the gap without."], "caution": "Some of these results are doubtful; see the notes after them.", "values": {"net_doping_per_cm3": [1e+18, 1e+19, 1e+20, 1e+21], "seebeck_coefficient_microvolt_per_K": {"300 K": [399, 223, 115, 43], "600 K": [560, 368, 202, 89], "900 K": [494, 452, 269, 126]}, "seebeck_coefficient_with_scattering_by_density_of_states_microvolt_per_K": {"300 K": [288, 113, 39, 7], "600 K": [424, 236, 94, 21], "900 K": [-278, 293, 150, 41]}, "seebeck_coefficient_by_axis_microvolt_per_K": {"a": {"300 K": [389, 214, 112, 46], "600 K": [554, 362, 201, 94], "900 K": [511, 452, 271, 133]}, "c": {"300 K": [443, 259, 124, 37], "600 K": [580, 385, 208, 73], "900 K": [449, 450, 262, 102]}}, "conductivity_over_relaxation_time_1e18_per_ohm_m_s": {"300 K": [0.056, 0.5, 3.7, 30], "600 K": [0.04, 0.39, 3.5, 29], "900 K": [0.039, 0.34, 3.2, 27]}, "conductivity_over_relaxation_time_by_axis_1e18_per_ohm_m_s": {"a": {"300 K": [0.068, 0.59, 4.1, 33], "600 K": [0.045, 0.44, 3.9, 32], "900 K": [0.043, 0.38, 3.6, 31]}, "c": {"300 K": [0.032, 0.31, 3.0, 24], "600 K": [0.029, 0.29, 2.8, 23], "900 K": [0.032, 0.26, 2.6, 20]}}, "undoped_seebeck_coefficient_microvolt_per_K": {"600 K": -477, "900 K": -324}, "undoped_seebeck_coefficient_with_scattering_by_density_of_states_microvolt_per_K": {"600 K": -660, "900 K": -440}, "undoped_seebeck_coefficient_by_axis_microvolt_per_K": {"a": {"600 K": -445, "900 K": -301}, "c": {"600 K": -544, "900 K": -370}}, "undoped_conductivity_over_relaxation_time_1e18_per_ohm_m_s": {"600 K": 0.0014, "900 K": 0.035}, "undoped_conductivity_over_relaxation_time_by_axis_1e18_per_ohm_m_s": {"a": {"600 K": 0.0015, "900 K": 0.035}, "c": {"600 K": 0.0014, "900 K": 0.035}}, "undoped_carriers_of_each_sign_per_cm3": {"600 K": 5500000000000000.0, "900 K": 1.5e+17}, "fermi_level_below_the_valence_band_top_eV": {"300 K": [-0.05, 0.02, 0.11, 0.33], "600 K": [-0.18, -0.06, 0.08, 0.32], "900 K": [-0.35, -0.17, 0.02, 0.29]}, "conductivity_mass_in_electron_masses": {"300 K": [0.51, 0.56, 0.76, 0.94], "600 K": [0.71, 0.72, 0.8, 0.97], "900 K": [0.83, 0.83, 0.87, 1.0]}, "seebeck_mass_in_electron_masses": {"300 K": [0.48, 0.54, 0.92, 1.5], "600 K": [0.84, 0.87, 1.1, 1.6], "900 K": [1.1, 1.1, 1.2, 1.6]}, "highest_power_factor_over_relaxation_time_1e10_W_per_m_K2_s": {"300 K": 6.0, "600 K": 23, "900 K": 43}, "doping_at_that_power_factor_per_cm3": {"300 K": 3e+20, "600 K": 1e+21, "900 K": 1e+21}, "seebeck_coefficient_at_that_power_factor_microvolt_per_K": {"300 K": 77, "600 K": 89, "900 K": 126}, "with_a_coefficient_of_at_least_100_microvolt_per_K": {"highest_power_factor_over_relaxation_time_1e10_W_per_m_K2_s": {"300 K": 5.5, "600 K": 22}, "doping_at_that_power_factor_per_cm3": {"300 K": 2e+20, "600 K": 7e+20}, "seebeck_coefficient_at_that_power_factor_microvolt_per_K": {"300 K": 101, "600 K": 101}}, "gap_of_these_bands_eV": 0.77}, "structure": {"cell": {"a": 6.262, "c": 12.422}, "sites": [["Cd", "8i", 0.2426, 0.2426, 0.3871], ["Te", "4d", 0, 0.5, 0.25], ["Se", "2a", 0, 0, 0], ["S", "2b", 0, 0, 0.5]], "relaxed_in": "r²SCAN+rVV10", "starting_structure": "a calculated one from the Alexandria database"}, "ground_state": {"method": "r²SCAN+rVV10", "program": "dft", "energy_above_hull_meV_per_atom": 26, "magnetic_order": "none"}, "notes_on_the_results": {"notes": ["The undoped crystal's own electrons and holes change the coefficient by 10 μV/K or more up to 10¹⁸ per cm³ at 900 K, and the second set's often at heavier doping and lower temperature too. Those values hang on the gap, and on giving electrons and holes the same relaxation time. r²SCAN usually makes a gap too narrow. HSE06 gives these bands a gap of 1.16 eV.", "The bands have a gap of 0.77 eV, against a gap of 0.98 eV without spin–orbit coupling.", "Within 0.3 eV of their top, the valence bands have maxima at Γ (one valley) and at Γ (one valley, 0.13 eV lower).", "The undoped values hang on the gap, and the coefficient above all on the assumption that electrons and holes have the same relaxation time. At 600 K they hold only for a perfect crystal, since a real one's defects can outnumber so few carriers. At 300 K the gap is too wide for the sums to give them.", "The highest power factor is sought among the dopings of 10¹⁷ to 10²¹ per cm³ that give the coefficient the carriers' own sign, and leave the Fermi level within 0.5 eV of the gap. At 600 and 900 K it is still rising at one of those limits. At 300 and 600 K its coefficient is under 100 μV/K in size, so the carriers' own conduction of heat would leave a poor thermoelectric."]}, "run_times": {"this_property": ["r²SCAN single point, 2 runs (8 atoms): 8 s (36 k-points) and 11 s (147 k-points) on 4 vCPUs (Intel Xeon).", "r²SCAN single point with band energies, 2 runs (8 atoms, 5×5×5 k-mesh): 9 s (bands at 3 k-points) and 32 s (bands at 61 k-points) on 4 vCPUs (Intel Xeon).", "r²SCAN+SOC single point with band energies, 4 runs (8 atoms, 75 k-points): from 18 s (bands at 20 k-points) to 40 s (bands at 59 k-points) on 16 vCPUs (AMD EPYC), summing to 99 s.", "BoltzTraP2, band interpolation and Boltzmann transport (8 atoms, 8 bands, 95 irreducible k-points): 6 s on 4 vCPUs (Intel Xeon).", "BoltzTraP2, band interpolation and search for valleys (8 atoms, 8 bands, 95 irreducible k-points): 6 s on 4 vCPUs (Intel Xeon).", "Together these used 31 vCPU-minutes."]}}